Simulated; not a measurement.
{"formula": "TlMn(SeO4)2", "space_group": "C2/m", "property": "refractive index and optical absorption", "method": {"name": "r²SCAN by independent particles, moved to HSE06's gap, without excitons, local fields, phonons or spin–orbit coupling", "program": "dft", "known_error": "We have no test on magnets, and in our tests on 54 other crystals with direct gaps over 1.2 eV, it missed the refractive index measured below the gap by 3% on average."}, "notes": ["The onsets share the error of HSE06's gap. In our tests on 44 magnetic insulators of 3d metals, HSE06 missed the measured gap, mostly an edge of absorption, by 0.7 eV on average, and was usually too wide.", "The remaining notes are on the crystal's structure and ground state.", "r²SCAN can choose the wrong magnetic order, or give one to a crystal that really has none."], "caution": "Some of these results are doubtful; see the notes after them.", "values": {"refractive_index_at_long_wavelengths": 1.83, "electronic_permittivity": 3.34, "refractive_index_at_589_nm": 1.87, "refractive_index_at_589_nm_by_polarisation": {"at 19° from a": 1.82, "along b": 1.88, "at 17° from c": 1.91}, "birefringence_at_long_wavelengths": 0.08, "birefringence_at_589_nm": 0.092, "abbe_number": null, "onset_of_direct_absorption_at_1_per_μm_eV": 3.83, "onset_above_band_gap_eV": 1.18, "onset_of_direct_absorption_at_10_per_μm_eV": 4.4, "direct_absorption_at_589_nm_per_μm": 0, "efficiency_of_an_ideal_solar_cell_0.5_μm_thick_by_direct_absorption_percent": 1.0}, "structure": {"cell": {"a": 8.752, "b": 5.339, "c": 8.173, "beta": 92.56}, "sites": [["Tl", "2a", 0, 0, 0], ["Mn", "2c", 0, 0, 0.5], ["Se", "4i", 0.3706, 0, 0.6877], ["O", "4i", 0.2408, 0, 0.5396], ["O", "4i", 0.3135, 0, 0.8733], ["O", "8j", 0.0141, 0.2497, 0.3292]], "relaxed_in": "r²SCAN", "starting_structure": "a calculated one from the Alexandria database"}, "ground_state": {"method": "r²SCAN", "program": "dft", "energy_above_hull_meV_per_atom": 68, "magnetic_order": "antiferromagnetic"}, "notes_on_the_results": {"notes": ["Every transition is moved up by 1.91 eV, which makes the least direct gap 2.73 eV, as in HSE06. The band gap in HSE06 is 2.65 eV, and without phonons nothing is absorbed between the two.", "The transition across r²SCAN's least direct gap is forbidden or nearly so: its Kane energy 2|p|²/m is under 0.01 eV. No transition at that point up to 3.0 eV higher has a mean Kane energy of 1 eV.", "Direct absorption that is under 1 per μm, but can still matter in a thick piece, begins at the least direct gap of 2.73 eV.", "Some polarisation reaches 1 per μm at 3.82 eV, and at 4.25 eV all of them do, a spread of 0.43 eV. The first polarisation lies at 40° from c and the last at 39° from c, 79° apart.", "Up to 10 eV, the mean ε₂, smoothed by 0.1 eV, has 5 peaks, of which the lowest in energy and the most prominent are 1.3 at 4.5 eV, 2.3 at 6.0 eV, 3.0 at 7.9 eV and 3.2 at 9.1 eV.", "The mean index rises by 0.0346 from 656 to 486 nm, for an Abbe number of 25.2, which doesn't count, since the crystal absorbs at or near those wavelengths.", "Sunlight (AM1.5G) offers 4.5 mA/cm² above the band gap of 2.65 eV, of which a film 500 nm thick on a mirror, with no reflection at its front, absorbs 0.5 by direct transitions. With only the radiative loss of a perfect absorber with that gap, a film's efficiency would be 1.0%. That is as uncertain as the absorption near the edge.", "The shift exceeds the gap that it corrects, so the strength of the absorption near the edge is uncertain. Where that absorption is strong, the index is uncertain too, even at long wavelengths. In a magnet one shift for all transitions is crude, and those within an ion's own shell, which colour many such crystals, are missing. If p, d or f levels of Tl form a band edge, spin–orbit coupling mixes them, which can brighten a weak or forbidden transition, though not one that parity forbids, and can shrink the spread between polarisations.", "The remaining notes are on the crystal's structure and ground state.", "Without a U, the gap in r²SCAN of a compound with moments on an open d shell can be several times too narrow."]}, "run_times": {"this_property": ["HSE06 single point with band energies (24 atoms, 30 k-points, bands at 4 k-points, spin-polarised): 2.0 min on 16 vCPUs (Intel Xeon).", "r²SCAN single point with independent-particle optics (24 atoms, 120 k-points, 197 bands, k·p interpolation between the k-points, spin-polarised): 3.1 min on 16 vCPUs (Intel Xeon).", "r²SCAN single point with independent-particle optics (24 atoms, 120 k-points, 1 k-point for the optics, 42 empty bands, spin-polarised): 93 s on 16 vCPUs (Intel Xeon).", "Together these used 1.8 vCPU-hours."]}}